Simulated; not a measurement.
{"formula": "ZnO", "space_group": "F-43m", "property": "phonon spectrum", "method": {"name": "harmonic phonons by finite displacements in r²SCAN", "program": "The DFT code for the forces and phonopy 4.13 for the interpolation, with our own scripts for the force constants and sums", "known_error": "In our tests of r²SCAN on insulators without moments, the highest optical frequency at Γ, without any longitudinal shift, was typically 1.3% from the measured one (91 crystals) and the entropy at 298 K 1.2% (62), with nine in ten within about 6 and 4%, but one soft polar mode was 30% too low."}, "notes": ["The force constants are from frozen waves at 19 distinct wavevectors, on a superlattice that is at least 18 Å across.", "The LO–TO splitting is from Born charges and ε∞ found by perturbation theory with r²SCAN.", "The optical frequencies at Γ are without the shift of the longitudinal modes.", "The sums over the modes are given whether or not the crystal survives to each temperature, and leave out anharmonicity and thermal expansion.", "An instability between the calculated wavevectors could be missed, as could a weak one to a uniform strain.", "The Debye temperature is that of a Debye spectrum with the same mean frequency, and can lie far from the usual one, which rests on the sound waves.", "The dispersion's lines are in the reciprocal axes of the conventional cell, and run from Γ up to the wave that doubles the primitive cell. A point with * is interpolated, which is least sure for the lowest branches, and can make a real mode imaginary. At ζ = 0 the longitudinal modes have their shift for that direction.", "The remaining notes are on the crystal's structure and ground state.", "A real form can lie above another if it is made at high pressure or temperature. DFT can also misrank two forms, as r²SCAN puts rutile above anatase, and hcp Co above bcc.", "The gap of an oxide of Zn, Cd, In or tetravalent Sn in r²SCAN is often half the real one."], "caution": "The crystal's structure or ground state is in some doubt; see the notes after the results.", "values": {"has_imaginary_modes": false, "highest_frequency_cm-1": 563, "optical_frequencies_at_gamma_cm-1": [391, 391, 391], "highest_longitudinal_frequency_at_gamma_cm-1": 560, "frequencies_at_zone_boundary_cm-1": {"L": [86, 86, 263, 429, 429, 553], "X": [129, 129, 266, 474, 474, 545]}, "dispersion_cm-1": {"(ζ, 0, 0)": {"ζ = 0": [0, 0, 0, 391, 391, 560], "ζ = 1/4": [59, 59, 99, 405, 405, 562], "ζ = 1/2": [100, 100, 185, 437, 437, 558], "ζ = 3/4": [122, 122, 245, 464, 464, 550], "ζ = 1": [129, 129, 266, 474, 474, 545]}, "(ζ, ζ, 0)": {"ζ = 0": [0, 0, 0, 391, 391, 560], "ζ = 1/4": [48, 87, 148, 402, 420, 560], "ζ = 1/2": [91, 150, 228, 431, 479, 543], "ζ = 3/4": [119, 165, 250, 461, 505, 529], "ζ = 1": [129, 129, 266, 474, 474, 545]}, "(ζ, ζ, ζ)": {"ζ = 0": [0, 0, 0, 391, 391, 560], "ζ = 1/8*": [37, 37, 105, 398, 398, 563], "ζ = 1/4": [65, 65, 188, 411, 411, 560], "ζ = 3/8*": [82, 82, 244, 425, 425, 554], "ζ = 1/2": [86, 86, 263, 429, 429, 553]}}, "density_of_states": {"bin_width_cm-1": 40, "percent_of_modes": [0, 3, 15, 14, 4, 5, 9, 0, 0, 0, 10, 17, 6, 16, 1]}, "mean_frequency_cm-1": 319, "mean_frequency_by_element_cm-1": {"Zn": 184, "O": 453}, "debye_temperature_of_the_mean_frequency_K": 611, "widest_gap_cm-1": 125, "branch_groups": [{"branches": 3, "range_cm-1": [0, 266], "kinetic_energy_percent": {"Zn": 91}}, {"branches": 2, "range_cm-1": [391, 511], "kinetic_energy_percent": {"O": 89, "Zn": 11}}, {"branches": 1, "range_cm-1": [519, 563], "kinetic_energy_percent": {"O": 95}}], "zero_point_energy_meV_per_atom": 59.3, "vibrational_free_energy_meV_per_atom": {"50 K": 59, "100 K": 57, "200 K": 46, "298 K": 27, "600 K": -68, "1000 K": -251}, "vibrational_entropy_J_per_K_mol_atoms": {"50 K": 1.8, "100 K": 6.2, "200 K": 14.9, "298 K": 22.1, "600 K": 37.5, "1000 K": 49.7}, "isochoric_heat_capacity_J_per_K_mol_atoms": {"50 K": 4.0, "100 K": 9.1, "200 K": 16.1, "298 K": 19.9, "600 K": 23.5, "1000 K": 24.4}, "isochoric_specific_heat_at_298_K_J_per_g_K": 0.489, "mean_on_site_force_constant_N_per_m": {"Zn": 176, "O": 206}, "rms_displacement_along_one_axis_at_298_K_Å": {"Zn": 0.087, "O": 0.084}, "rms_displacement_along_one_axis_at_0_K_Å": {"Zn": 0.043, "O": 0.054}}, "measured": ["Measured on ZnO (wurtzite, P63mc): Debye temperature 416 K (calorimetric, low-temperature limit).", "Measured on ZnO (P63mc): Debye temperature 416 K.", "Measured on ZnO (wurtzite, P63mc): Debye temperature 416 K (extrapolated to 0 K).", "Measured on ZnO (zincite, P63mc): heat capacity 40.25 J/(mol K) (298 K).", "Measured on ZnO (hexagonal, P63mc): heat capacity 40.2 J/(mol K) (single crystal).", "Measured on ZnO (wurtzite, P63mc): heat capacity 40.2 J/(mol K) (298 K).", "Measured on ZnO (P63mc): highest zone-centre phonon 551.7 cm⁻¹ (single crystal, 10 K, inelastic neutron scattering).", "Measured on ZnO (P63mc): highest zone-centre phonon 552 cm⁻¹ (the silent B1 mode, at 10 K, by inelastic neutron scattering, on a single crystal).", "Measured on ZnO (zincite, P63mc): standard entropy 43.9 J/(mol K) (298 K).", "Measured on ZnO (P63mc): standard entropy 10.4 cal/(mol K), or 21.8 J/(K·mol of atoms) (298 K, heat capacity integration).", "Measured on ZnO (hexagonal, P63mc): standard entropy 44 J/(mol K).", "Measured on ZnO (wurtzite, P63mc): zone-centre LO phonon 574 cm⁻¹ (A1 (E parallel to c)).", "Measured on ZnO (wurtzite, P63mc): zone-centre LO phonon 583 cm⁻¹ (E1, bulk sample, Raman spectroscopy).", "Measured on ZnO (wurtzite, P63mc): zone-centre LO phonon 574 cm⁻¹ (A1, bulk, Raman)."], "structure": {"cell": {"a": 4.553}, "sites": [["Zn", "4a", 0, 0, 0], ["O", "4c", 0.25, 0.25, 0.25]], "relaxed_in": "r²SCAN", "starting_structure": "a calculated one from the Materials Project"}, "ground_state": {"method": "r²SCAN", "program": "dft", "energy_above_hull_meV_per_atom": 9, "magnetic_order": "none"}, "notes_on_the_results": {"notes": ["The zone's boundary is listed only where a wave doubles the cell. The softest mode there has 86% of its kinetic energy on Zn and 14% on O, and moves the atoms mostly across the wavevector. Zn moves furthest.", "The remaining notes are on the crystal's structure and ground state.", "The crystal lies 9 meV per atom above another structure of this formula, a measured one (COD 2300450) in space group P6_3mc."]}, "run_times": {"this_property": ["r²SCAN single point, 16 runs: from 6 s (2 atoms, 1,024 k-points) to 20 s (8 atoms, 256 k-points) on 4 vCPUs (AMD EPYC), summing to 3.8 min.", "r²SCAN single point, 28 runs (16 atoms, 128 k-points): 8 to 16 s each on 16 vCPUs (AMD EPYC), summing to 5.1 min.", "r²SCAN DFPT permittivity and Born charges with their ground state (2 atoms, 10×10×10 k-mesh, further k-points of its own for the field's response): 15 s on 4 vCPUs (Intel Xeon Platinum 8488C).", "phonopy, phonon spectrum and thermal properties from given force constants (2 atoms): 3 s on 4 vCPUs (AMD EPYC).", "phonopy, phonon density of states from given force constants (2 atoms): 4 s on 4 vCPUs (AMD EPYC).", "phonopy, phonon dispersion from given force constants (2 atoms): 2 s on 4 vCPUs (AMD EPYC).", "Together these used 99 vCPU-minutes."]}}